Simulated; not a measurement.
{"formula": "Ba3Al2Si2", "space_group": "Immm", "property": "phonon-limited electrical resistivity", "method": {"name": "Harmonic phonons and their coupling to the electrons by linear response in r²SCAN, without spin–orbit coupling, and then the Boltzmann equation, whose result our own script scales to the converged plasma energy", "program": "dft", "known_error": "In our tests it gave 0.35 to 1.6 times the measured resistivities of 37 compounds, and typically 0.85 times."}, "notes": ["The mesh of phonons stands for a supercell 13 Å wide. The electrons' smearing of 0.4 eV, with which the phonons were calculated, can hide a weak charge-density wave. For the sums over the Fermi surface, the phonons and their coupling were interpolated onto a much denser mesh.", "The resistivity that is given without an axis is the inverse of the conductivity's mean over directions, the mean free path is a mean too, and the plasma energy a root mean square.", "In our tests on 20 superconductors, λ in r²SCAN was typically 1.5 times the value inferred from experiment."], "caution": "Some of these results are doubtful; see the notes after them.", "structure": {"cell": {"a": 4.309, "b": 5.149, "c": 19.971}, "sites": [["Ba", "2a", 0, 0, 0], ["Ba", "4j", 0.5, 0, 0.1846], ["Al", "4i", 0, 0, 0.4348], ["Si", "4j", 0.5, 0, 0.3667]], "relaxed_in": "r²SCAN", "starting_structure": "a measured one from the Crystallography Open Database"}, "values": {"resistivity_300K_microohm_cm": 88, "resistivity_by_axis_300K_microohm_cm": {"a": 42, "b": 110, "c": 950}, "resistivity_rise_300K_percent_per_K": 0.36, "resistivity_77K_microohm_cm": 15, "resistivity_of_8nm_wire_along_best_of_three_axes_300K_microohm_cm": 53, "current_weighted_mean_free_path_300K_nm": 5.2, "drude_lifetime_300K_fs": 12, "electronic_thermal_conductivity_by_wiedemann_franz_300K_W_per_m_K": 8.3, "plasma_energy_eV": 2.1, "plasma_energy_by_axis_eV": {"a": 3.0, "b": 2.0, "c": 0.62}, "root_mean_square_fermi_speed_1e6_m_per_s": 0.37, "states_of_both_spins_at_fermi_level_per_eV_per_atom": 0.4, "electron_phonon_coupling_lambda": 0.33, "transport_electron_phonon_coupling": 0.35, "phonon_energy_below_which_half_of_the_transport_coupling_lies_meV": 18, "phonon_energy_below_which_half_of_the_resistivity_at_77K_lies_meV": 11}, "ground_state": {"method": "r²SCAN", "program": "dft", "energy_above_hull_meV_per_atom": 0, "magnetic_order": "none"}, "notes_on_the_results": {"notes": ["In μΩ cm, the resistivity is 1207 times the transport coupling, λ_tr, over the square of the plasma energy in eV, times 0.96 for how fully 300 K excites the phonons, and times 1.00 for the rest: the current favours the states that scatter least, and the bands change within kT of the Fermi level. The rise with temperature and the value at 77 K are by Ziman's formula, which at 77 K lay 10 to 80% above the full Boltzmann equation in our tests.", "The wire is a square one along a, the best of three directions at right angles, whose walls scatter every electron diffusely. Wires in other directions may differ: in our two tests on cubic metals, they gave up to 7% more in NiAl, and about twice as much in ReO₃.", "The mean free path isn't scaled to the converged plasma energy, and its convergence with the mesh for the Fermi surface wasn't checked. With an eighth of the points on the mesh for the Fermi surface, the resistivity comes out within 1%, and the wire's differs by 1%. The full mesh's density of states is within 3% of the converged one. The phonons' own mesh wasn't refined. The phonons were calculated directly at none of the wavevectors that would double the primitive cell, so an instability there could be missed.", "The remaining notes are on the crystal's structure and ground state.", "Its volume ends 6% larger than in the measured structure from which it began, which is beyond the usual error."]}, "run_times": {"this_property": ["r²SCAN single point, 2 runs (7 atoms): 5 s (48 k-points) and 15 s (480 k-points) on 4 vCPUs (AMD EPYC).", "r²SCAN relaxation (7 atoms, 240 k-points, 2 steps): 6 s on 16 vCPUs (AMD EPYC).", "r²SCAN DFPT electron–phonon coupling with its ground state, Boltzmann resistivity and Eliashberg equations (7 atoms, 243 k-points, 9-point q-mesh, 4,608-point fine k- and q-mesh): 20 min on 60 vCPUs (Intel Xeon).", "Together these used 20 vCPU-hours."]}}